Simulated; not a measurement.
{"fragment": "cyclo[C(C)CCHC(CC)CHCH]", "formula": "C9H3", "covered_by": "O*, 10 in the cell, or 9.8 a nm²", "face": "Ru(0001)", "about": "Part of a network of reactions for the thermal atomic layer deposition of Ru on itself. The slab was cut from the crystal at rev-vdW-DF2's lattice (a = 2.711, c = 4.276 Å), and is 6.4 Å thick, with its lowest 50% of atoms held. In rev-vdW-DF2's tests of this slab with Cl, CO and an adatom, a finer k-mesh than the energies' moved an energy of adsorption by up to 0.01 eV (0.5%), a wider cell (where the site was the same) by 0.01 eV (0.6%), and more held layers by 0.07 eV (3.3%), where the percentages are of those energies' mean size.", "method": "Plane-wave PAW DFT in our DFT code. rev-vdW-DF2 made the structures and vibrations, from starts that learned potentials proposed, and r²SCAN+rVV10, optB88-vdW and RPBE are single points on those structures. optB88-vdW is close kin to rev-vdW-DF2, so their agreement shows little. RPBE has no dispersion, so it binds large fragments too weakly, to the slab and to each other. A star marks what is adsorbed. Energies are electronic, with no zero-point energy unless they say so. PET-MAD ran with D3 dispersion. The slab is Ru64, with its lowest 32 atoms held, in a cell of 1.02 nm² by 25 Å, with a dipole correction. Its k-mesh is 2×2 shifted for structures and 3×3 shifted for energies, which are extrapolated from a Gaussian smearing of 0.2 eV. Each energy had a search for lower electronic states. rev-vdW-DF2's also tested for a magnet, and the other methods have spin only where it found one. In a bond or a structure the slab's atoms are marked (s) and the layer's (l), and z is from the slab's highest atom under the layer alone. Atoms count as bonded within 1.22 times the sum of their covalent radii plus 0.1 Å, and hollows of different stacking aren't told apart. Wavenumbers are with the slab held still, so by the reduced mass the stretch of a bond to one of its atoms is too low, by up to about half where that atom is much the lighter. The layer is held still too, so the stretch of a heavy atom's bond to one of its light atoms can be several times too low. The layer's copies are spectators, and whatever the equation names is added to them. Every structure has that same count, which stay whole on the slab but are arranged anew, and its energy is taken against the layer alone, as its own search arranged it, which needn't be the lowest way. What is added can squeeze the spectators into the rest of a small cell, which can cost more than on a wide face at this coverage. Only a metal atom that is added, bare or in a complex, may bond to spectators, and not if one of its ligands is their like. Any other bond to one counts as another species, and so as another step. Whether such a layer would form, or last at a process's temperature, isn't tested here.", "the_layer_alone_in_rev-vdW-DF2": {"copies_by_their_bonds": {"O to 3 Ru": 10}}, "known_errors": ["Against 9 binding energies of H, O and small molecules on Ru, Rh and Ir, derived from measurements, the mean absolute error was 0.33 eV (29% of the mean size) in rev-vdW-DF2, 0.49 (43%) in r²SCAN+rVV10, 0.33 (29%) in optB88-vdW and 0.29 (25%) in RPBE. In rev-vdW-DF2, all of them were too strong. RPBE's error is mostly that of NH₃ and two alkanes, which it binds too weakly or not at all. In rev-vdW-DF2, 7 differences between them of over 0.2 eV (0.61 on average) were 25% off, and 100% had the right sign. So rev-vdW-DF2 missed our pass mark (0.2 eV and 25%, with differences under 50% off and 85% right in sign). Trends between faces are barely tested. No measured case had a halogen, a precursor or a large ligand, or was on Mo or a compound.", "That check is of clean faces. Among spectators only two values were checked, water's binding among O on Ru and CO's barrier to burning among O on Rh (with 0.44 of a layer, against the measured 0.5), and the mean absolute error was 0.18 eV (20% of the mean size) in rev-vdW-DF2, 0.33 (37%) in r²SCAN+rVV10, 0.18 (21%) in optB88-vdW and 0.27 (30%) in RPBE. These are too few for a pass.", "A lower arrangement may exist. A fragment that is no step's reactant has seldom had such a start.", "Of 161 random states and tops on covered faces, a search twice as long from another seed found one lower by over 0.1 eV for 29 (18%), by 1.12 eV at most, and only a higher one for 25. It found one for 1 of the 2 that had none.", "In 14 random cases with no spin in the narrower cells, VASP's r²SCAN+rVV10 gave the saddles' heights over their two ends within 0.008 eV of this program's on average (1.0% of their mean size), and 0.04 eV at worst."], "search": "The learned potential PET-MAD relaxed 56 starts, and then 32 changes to the lowest. One more had DFT's state on the clean face, held while the spectators settled. Some were set aside, as a spectator rose out of contact with the slab (7 starts); it broke up (6 starts); it bonded to a spectator (6 starts). Another learned potential relaxed the lowest again. DFT relaxed 6 of the proposed structures.", "reaction": "9 CH4(g) → cyclo[C(C)CCHC(CC)CHCH]* + 16.5 H2(g)", "its_energy_eV": {"covered": {"rev-vdW-DF2": 13.53, "r²SCAN+rVV10": 14.75, "optB88-vdW": 13.75, "RPBE": 16.93, "range": "3.40 eV, 23% of their mean size (1.22 eV without RPBE)", "signs": "agree"}, "clean": {"rev-vdW-DF2": 9.96, "r²SCAN+rVV10": 11.13, "optB88-vdW": 10.32, "RPBE": 13.24}}, "rise_from_the_clean_face_eV": {"rev-vdW-DF2": 3.57, "r²SCAN+rVV10": 3.61, "optB88-vdW": 3.43, "RPBE": 3.69, "range": "0.26 eV, 7% of their mean size (0.18 eV without RPBE)", "signs": "agree"}, "in_rev-vdW-DF2": {"bonded": "C to 3 Ru (×3); C to 1 Ru (×3)", "bonded_on_the_clean_face": "C to 3 Ru (×4); C to 1 Ru (×4)", "bonds_to_the_slab_Å": {"C1–Ru(s)": [2.04, 2.04, 2.05], "C2–Ru(s)": [2.11], "C4–Ru(s)": [2.19], "C6–Ru(s)": [2.11, 2.19, 2.47], "C7–Ru(s)": [2.31], "C8–Ru(s)": [1.98, 1.99, 2.02]}, "own_bonds_Å": {"C1–C2": 1.35, "C2–C3": 1.35, "C3–C4": 1.51, "C4–C6": 1.46, "C6–C7": 1.46, "C7–C8": 1.42, "C7–C9": 1.45, "C3–C11": 1.46, "C9–C11": 1.36}, "bader_charge_e": -0.97, "bader_charges_e": {"C1": -0.29, "C2": -0.27, "C3": 0.1, "C4": -0.12, "C6": -0.25, "C7": -0.01, "C8": -0.39, "C9": 0.01, "C11": -0.01}, "work_function_eV": {"the_layer_alone": 6.38, "with_it": 5.24}, "wavenumbers_cm-1": "145 164 251 285 322 347 357 447 471 536 551 551 570 582 599 608 665 713 763 778 836 902 917 1047 1106 1150 1178 1186 1217 1297 1381 1488 1661 2983 3087 3106", "to_the_nearest_spectators_Å": ["C8–O(l) 2.67", "C1–O(l) 2.68", "C8–O(l) 2.74"], "structure_Å": "C1 0.00 0.00 1.27; C2 -0.88 -0.83 1.87; C3 -1.87 -1.39 2.60; C4 -2.72 -2.50 2.01; H5 -2.68 -3.47 2.53; C6 -4.01 -1.98 1.59; C7 -4.42 -0.68 2.10; C8 -5.24 0.03 1.18; C9 -3.78 -0.13 3.28; H10 -4.27 0.67 3.82; C11 -2.51 -0.53 3.59; H12 -1.93 -0.04 4.37; Ru(s) 1.47 -0.67 0.02; Ru(s) 0.11 1.65 0.07; Ru(s) -1.23 -0.71 -0.21; Ru(s) -2.54 -2.96 -0.13; Ru(s) -5.18 -2.96 0.13; Ru(s) -3.86 -0.64 -0.14; Ru(s) -6.66 -0.68 -0.01; Ru(s) -5.29 1.68 0.07; O(l) -6.66 -2.22 1.25; O(l) 1.42 -2.27 1.19; O(l) -3.89 2.42 1.24"}, "run_times": ["a search for a fragment's layers with the learned potential PET-MAD (82 atoms): 707 s on 16 vCPUs (AMD EPYC).", "anneals by molecular dynamics, and relaxations with a learned potential, and not DFT (74 atoms): 107 s on one shared H100.", "relaxations with a learned potential, and not DFT, 2 runs (74 to 86 atoms): 1 to 2 s each on one shared H100.", "rev-vdW-DF2 relaxation of a slab in our DFT code, 11 runs (74 to 86 atoms): 36 to 189 s each on 16 vCPUs (AMD EPYC, Intel Xeon).", "rev-vdW-DF2 single point on a slab in our DFT code, with a search for lower electronic states, 4 runs (74 to 86 atoms): 19 to 338 s each on 16 vCPUs (AMD EPYC).", "a search for a fragment's poses with the learned potential PET-MAD (76 atoms): 590 s on 16 vCPUs (AMD EPYC).", "a search for a fragment's poses among spectators with the learned potential PET-MAD (86 atoms): 222 s on 16 vCPUs (AMD EPYC).", "a search for spectators' places around a held fragment with the learned potential PET-MAD (86 atoms): 156 s on 16 vCPUs (Intel Xeon).", "r²SCAN+rVV10 single point on a slab in our DFT code, with a search for lower electronic states, 2 runs (74 to 86 atoms): 116 to 395 s each on 16 vCPUs (AMD EPYC).", "optB88-vdW single point on a slab in our DFT code, with a search for lower electronic states, 2 runs (74 to 86 atoms): 38 to 76 s each on 16 vCPUs (AMD EPYC).", "RPBE single point on a slab in our DFT code, with a search for lower electronic states, 2 runs (74 to 86 atoms): 33 to 57 s each on 16 vCPUs (AMD EPYC).", "rev-vdW-DF2 force constants of an adsorbate by finite differences in our DFT code, 2 runs (86 atoms): 691 to 1,327 s each on 16 vCPUs (AMD EPYC, Intel Xeon)."]}